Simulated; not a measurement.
{"defect": "F in place of O", "place": "4.6 Å from the electrode's outer plane at interface 1, in the monoclinic ZrO₂", "stack": "monoclinic ZrO₂(010) between TiN(001) electrodes with 5.5 more O per nm²", "series": ["F in place of O, in a stack of monoclinic ZrO₂(010) between TiN(001) electrodes with 5.5 more O per nm², by its depth"], "model": "The clean cell has 300 atoms and an area of 108 Å², with sides of 10.7 and 10.8 Å. It repeats the electrode and the oxide with no vacuum, so it's a shorted capacitor with two interfaces, whose outer planes of metal are 22.0 Å apart. The electrode is 5 atomic planes of rock-salt TiN(001). It's strained by +3.3% and −2.3% in the plane, to fit the oxide, which has r²SCAN's lattice. The oxide has 6 O atoms beyond its formula for each interface. From interface 1 to 2, its planes of 8 cations have 14, 16, 16, 16, 16, 16, 16 and 14 O atoms before, between and after them. The learned potential PET-MAD annealed its faces from 2200 K, with springs that kept the electrode whole and the layers from mixing. r²SCAN took the lowest of 3 such stacks, tried 14 local disturbances on it (none of the last round lowered it by over 0.06 eV), and relaxed its atoms and period. It is one model, and a real interface has many structures.", "method": "Plane-wave PAW DFT, with waves that fade out about a cutoff of 510 eV and end at 561, a shifted 2×2×1 k-mesh and 0.2 eV of Gaussian smearing, extrapolated to none. The meta-GGA r²SCAN and the screened hybrid HSE06 each relaxed all the atoms, and the meta-GGA LAK is a single point on r²SCAN's structures. Each functional's last run had a search for lower electronic states, and a free spin unless a note says otherwise. A hybrid gives the oxide the widest gap of these, and is the least suited to the metal. The learned potential PET-MAD relaxed 14 starts at this site. r²SCAN relaxed 2 of the resulting forms, and then the lowest with its ions moved as for a higher and a lower charge. HSE06 began from r²SCAN's lowest, from any near rival of another charge, and with those moves if a level lay near the Fermi level. Before r²SCAN's lowest form was chosen, another learned potential relaxed 64 distortions of the best so far, which gave no new form to try. The lattice is the clean stack's. Every formation energy includes r²SCAN's step to a 4×4×1 mesh, which is +0.06 eV. The oxide's band edges are its bulk's in the same functional, lined up by the potential at its inner atoms. The cell is neutral, so any charge on the defect comes from the electrodes, whose Fermi level sets it. Every value is for this cell's 9.2 × 10¹³ defects per cm², with no correction to a lone defect. Inside the oxide that density favours smaller charges, lowers a positive defect's levels and raises a negative one's. No value has vibrations or temperature.", "known_errors": "Against 10 measured barriers for electrons, in stacks with stoichiometric interfaces, HSE06 was 1.34 eV off on average (42% of their size), mostly too low. That failed our check, as it did no better between like cases than predicting no change. Against 8 measured barriers for electrons, in stacks with oxidised interfaces, HSE06 was 0.80 eV off on average (25% of their size), mostly too low. That failed our check, as it did no better between like cases than predicting no change. A defect's shift of the barrier had the measured sign in 9 of 9 cases in HSE06, as a median over sites, though 7 of those medians were under 0.1 eV. No formation energy or size of a shift was checked. Where this model's barriers differ from a real gate's, a defect inside the oxide can take another charge there, and its energy differs by about its charge times that. In r²SCAN, doubling the cell's area (at one k-point) lowered the formation energies of charged defects inside the oxide by 0.07 to 0.21 eV in HfO₂ (four cases, averaging 3.5% of their mean size) and by 0.4 to 0.5 eV in SiO₂ (three, 23%). It moved two in amorphous Al₂O₃ by −0.1 and +0.7 eV, the second of which had rebuilt the small cell's glass, and two at an interface by up to 0.06 eV. A harder search, from other random starts, agreed within 0.02 eV in 22 of 23 sampled cases, and lowered one O vacancy in a glass by 1.4 eV (23%). Both used only PET-MAD. Further starts from another learned potential lowered 5 of 50 cases by over 0.1 eV, by a median of 0.4 eV (19%) and up to 4.8, and the method says whether this case had those. No search annealed, so a lower form can still be missed, above all in a glass.", "conventions": "A formation energy exchanges atoms with F₂ molecules and O₂ molecules. Edges and peaks count from the Fermi level, and the near atoms' places from the defect, with z rising through the oxide from interface 1 to 2. The barrier runs from the Fermi level to the oxide's conduction edge, and HSE06's is for its own relaxed stack. The bands' shift fades towards a far electrode because the two are shorted. A peak is one in the density of Kohn–Sham states on the oxide's atoms near the defect, between −5 and +2.8 eV, and isn't a charge transition level. An orbital of both spins that lay wholly on those atoms would count as two states. The defect's charge state counts from the clean site, and is inferred from the count of electrons, the spin and the electrode's gain of Bader electrons, where those agree. Other charge states are given if they were found within 0.7 eV in r²SCAN, or 0.35 in HSE06. The electrode's gain is a tenth to four fifths of the charge, since the oxide's polarisation offsets part of it, and its outer layer can take part.", "the_site_in_the_clean_stack_in_r²SCAN": [{"atom": "O150", "bonds_angstrom": ["Zr 2.11", "Zr 2.12", "Zr 2.13"], "bader_charge": -1.32}], "formation_energy_eV": {"HSE06": -0.51, "LAK": -0.6, "r²SCAN": -0.58}, "inferred_charge_state": {"HSE06": "+1", "LAK": "+1", "r²SCAN": "+1"}, "electron_barrier_of_the_clean_interface_eV": {"HSE06": 1.65, "LAK": 1.42, "r²SCAN": 1.39}, "agreement_of_the_functionals": {"formation_energy": "the same sign in all, with a spread of 0.09 eV, or 16% of its mean size"}, "relaxed_structure": {"HSE06": {"bonds_angstrom": {"F301": {"Zr158": 2.17, "Zr154": 2.24, "Zr133": 2.52}}, "largest_move_of_a_host_atom_angstrom": {"within 5 Å": 0.32, "beyond": 0.23}, "near_atoms_angstrom": {"F301": [0.0, 0.0, 0.0], "Zr158": [-0.07, -1.7, 1.34], "Zr154": [1.67, 1.23, 0.82], "Zr133": [-1.23, 1.6, -1.5], "O137": [-2.49, 0.16, -0.47], "O144": [0.3, 2.51, -0.23], "O162": [1.52, -0.51, 2.05], "O138": [2.6, -0.09, -0.38], "O146": [-1.31, -2.55, -0.19], "O142": [1.27, -2.63, -0.23], "O173": [-1.08, -0.52, 2.69], "O125": [-1.53, 0.12, -2.81], "O170": [0.26, 2.11, 2.4], "O289": [1.1, -1.02, -2.99], "Zr129": [-2.5, -1.5, -1.76], "Zr130": [2.52, -1.77, -1.78], "O147": [-2.35, 2.72, -0.08]}}, "r²SCAN": {"bonds_angstrom": {"F301": {"Zr158": 2.2, "Zr154": 2.23, "Zr133": 2.47}}, "largest_move_of_a_host_atom_angstrom": {"within 5 Å": 0.31, "beyond": 0.2}}}, "electrons": {"HSE06": {"oxide_edges_nearest_the_defect_in_the_clean_stack_eV": {"valence": -3.55, "conduction": 1.66}, "those_edges_as_the_layer_of_defects_shifts_them_eV": {"valence": -3.68, "conduction": 1.53}, "peaks_that_it_adds_in_that_gap": "none found", "bader_electrons_gained_by_the_electrode": 0.42, "bader_charges": {"F301": -0.82, "Zr158": 2.74, "Zr154": 2.73, "Zr133": 2.72}, "their_changes_from_the_clean_stack": {"Zr158": 0.0, "Zr154": 0.01, "Zr133": -0.01}, "spin_on_the_near_atoms_muB": 0.0, "shift_of_the_oxide's_bands_eV_by_distance_from_that_interface": {"5 Å": -0.15, "9 Å": -0.14, "12 Å": -0.11, "15 Å": -0.07, "18 Å": -0.04}}, "LAK": {"oxide_edges_nearest_the_defect_in_the_clean_stack_eV": {"valence": -2.84, "conduction": 1.44}, "those_edges_as_the_layer_of_defects_shifts_them_eV": {"valence": -2.99, "conduction": 1.3}, "peaks_that_it_adds_in_that_gap": "none found", "bader_electrons_gained_by_the_electrode": 0.38, "bader_charges": {"F301": -0.82, "Zr158": 2.73, "Zr154": 2.72, "Zr133": 2.71}, "their_changes_from_the_clean_stack": {"Zr158": 0.0, "Zr154": 0.01, "Zr133": -0.01}, "spin_on_the_near_atoms_muB": 0.0, "shift_of_the_oxide's_bands_eV_by_distance_from_that_interface": {"5 Å": -0.15, "9 Å": -0.16, "12 Å": -0.12, "15 Å": -0.08, "18 Å": -0.04}}, "r²SCAN": {"oxide_edges_nearest_the_defect_in_the_clean_stack_eV": {"valence": -2.74, "conduction": 1.41}, "those_edges_as_the_layer_of_defects_shifts_them_eV": {"valence": -2.89, "conduction": 1.27}, "peaks_that_it_adds_in_that_gap": "none found", "bader_electrons_gained_by_the_electrode": 0.37, "bader_charges": {"F301": -0.81, "Zr158": 2.69, "Zr154": 2.69, "Zr133": 2.67}, "their_changes_from_the_clean_stack": {"Zr158": 0.0, "Zr154": 0.01, "Zr133": -0.01}, "spin_on_the_near_atoms_muB": 0.0, "shift_of_the_oxide's_bands_eV_by_distance_from_that_interface": {"5 Å": -0.15, "9 Å": -0.16, "12 Å": -0.12, "15 Å": -0.08, "18 Å": -0.04}}}, "run_times": ["search of the defect's forms with the learned potential PET-MAD (300 atoms): 134 s on 16 vCPUs (Intel Xeon).", "relaxation with r²SCAN (300 atoms): 106 s on 16 vCPUs (AMD EPYC).", "single point with r²SCAN, 4 runs (300 atoms): 220 to 1,747 s each on 32 vCPUs (AMD EPYC, AMD EPYC 9755).", "relaxation with r²SCAN, 4 runs (300 atoms): 588 to 999 s each on 32 vCPUs (AMD EPYC 9755).", "relaxations with a learned potential, and not DFT (300 atoms): 13 s on one shared H100.", "single point with HSE06 (300 atoms): 459 s on one H200.", "relaxation with HSE06 (300 atoms): 44 s on one H200.", "single point with HSE06, 2 runs (300 atoms): 235 to 244 s each on one H100.", "relaxation with HSE06 (300 atoms): 77 s on one H100.", "single point with LAK, 2 runs (300 atoms): 577 to 1,943 s each on 32 vCPUs (AMD EPYC, AMD EPYC 9755)."]}